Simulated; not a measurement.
{"formula": "KNiVO4·H2O", "space_group": "Pmn2_1", "property": "magnetic ground state among collinear orders", "method": {"name": "r²SCAN+U (U = 2.4 eV on Ni and 1 eV on V)", "program": "dft", "known_error": "On oxides and halides with a U in our tests, it told rightly whether a magnet has a net moment or is an antiferromagnet in 158 of 184, missed measured ordered moments by 0.3 μB on average, and gave an order to 10 of 11 that really have none. Its competing phases and elements may have used any of our builds. Put on one zero, their energies agreed within 0.13 meV per atom in nine of ten, but about one magnetic run in fifty ended in another state."}, "notes": ["The moments are spins alone, and a site's is that within a sphere whose radius is about 0.4 of its atom's shortest bond.", "In our tests on oxides of divalent Mn or Ni, the gap in r²SCAN with a U was mostly too narrow, by up to 1.8 eV."], "caution": "Some of these results are doubtful; see the notes after them.", "structure": {"cell": {"a": 5.758, "b": 8.349, "c": 4.76}, "sites": [["K", "2a", 0, 0.0575, 0], ["Ni", "2a", 0, 0.4893, 0.1456], ["V", "2a", 0, 0.713, 0.5653], ["O", "2a", 0, 0.3013, 0.4384], ["O", "2a", 0, 0.6919, 0.9178], ["O", "2a", 0, 0.9099, 0.4979], ["O", "4b", 0.2425, 0.6179, 0.4176], ["H", "4b", 0.1333, 0.319, 0.563]], "relaxed_in": "r²SCAN+U (U = 2.4 eV on Ni and 1 eV on V)", "starting_structure": "a calculated one from the Open Quantum Materials Database"}, "values": {"magnetic_order": "antiferromagnetic", "kind_of_order_is_decided_in_this_method": true, "net_moment_μB_per_formula_unit": 0.0, "site_moments_μB": {"Ni": [1.68, -1.68]}, "list_of_orders": [{"order": "spins opposed in all of the Ni–Ni pairs at 3.74 Å, none at 4.76 Å and all at 8.35 Å", "energy_meV_per_magnetic_atom": -6.3}, {"order": "the ground state's order (spins opposed in all of the Ni–Ni pairs at 3.74 Å, none at 4.76 Å and none at 8.35 Å)", "energy_meV_per_magnetic_atom": -6.3}, {"order": "spins opposed in half of the Ni–Ni pairs at 3.74 Å, all at 4.76 Å and none at 8.35 Å", "energy_meV_per_magnetic_atom": -2.9}, {"order": "spins opposed in half of the Ni–Ni pairs at 3.74 Å, all at 4.76 Å and all at 8.35 Å", "energy_meV_per_magnetic_atom": -2.9}, {"order": "parallel spins", "energy_meV_per_magnetic_atom": 0}]}, "ground_state": {"method": "r²SCAN+U", "program": "dft", "energy_above_hull_meV_per_atom": 13}, "notes_on_the_results": {"notes": ["By their coarse meshes of k-points, the list's energies can be several meV off.", "Spins are opposed in all of the Ni–Ni pairs at 3.74 Å and in none at 4.76 Å. The spins form alternating (100) layers, 2.9 Å apart.", "This is the lowest state found from 11 collinear starts. The list's distances and energies, per Ni, are from rougher runs with fewer k-points, on the structure relaxed from parallel spins. With the full k-points, and relaxed only where that promised a gain, this state lies 6.3 meV per Ni below parallel spins. Relaxing this order promised next to no gain, so its structure is the one to which the parallel start relaxed. The list leaves out further states, from −2.8 up."]}}